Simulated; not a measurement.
{"formula": "Rb6Ge2O7", "space_group": "P2_1/c", "property": "refractive index and optical absorption", "method": {"name": "r²SCAN by independent particles, moved to HSE06's gap, without excitons, local fields, phonons or spin–orbit coupling", "program": "dft", "known_error": "In our tests on 54 crystals with direct gaps over 1.2 eV, it missed the refractive index measured below the gap by 3% on average, while Abbe numbers were about a quarter too high, and absorption near the edge was often only half the measured."}, "notes": ["The remaining notes are on the crystal's structure and ground state.", "The gap in r²SCAN is typically 20 to 30% too narrow, by our tests."], "values": {"refractive_index_at_long_wavelengths": 1.64, "electronic_permittivity": 2.68, "refractive_index_at_589_nm": 1.66, "refractive_index_at_589_nm_by_polarisation": {"along b": 1.65, "nearly perpendicular to the ab plane": 1.66, "at 7° from a": 1.67}, "birefringence_at_long_wavelengths": 0.012, "birefringence_at_589_nm": 0.013, "abbe_number": 44, "onset_of_direct_absorption_at_1_per_μm_eV": 5.21, "onset_above_band_gap_eV": 0.62, "onset_of_direct_absorption_at_10_per_μm_eV": 5.89, "direct_absorption_at_589_nm_per_μm": 0, "efficiency_of_an_ideal_solar_cell_0.5_μm_thick_by_direct_absorption_percent": 0.0}, "structure": {"cell": {"a": 6.833, "b": 9.439, "c": 11.531, "beta": 124.71}, "sites": [["Rb", "4e", 0.1019, 0.2155, 0.2207], ["Rb", "4e", 0.2932, 0.5257, 0.0453], ["Rb", "4e", 0.465, 0.1475, 0.0829], ["Ge", "4e", 0.1773, 0.638, 0.6285], ["O", "2a", 0, 0, 0], ["O", "4e", 0.0076, 0.2123, 0.4351], ["O", "4e", 0.2409, 0.5829, 0.7914], ["O", "4e", 0.4338, 0.6599, 0.6299]], "relaxed_in": "r²SCAN", "starting_structure": "a calculated one from the Materials Project"}, "ground_state": {"method": "r²SCAN", "program": "dft", "energy_above_hull_meV_per_atom": 0, "magnetic_order": "none"}, "notes_on_the_results": {"notes": ["Every transition is moved up by 0.99 eV, which makes the least direct gap 4.60 eV, as in HSE06. That is also its band gap.", "The transition across r²SCAN's least direct gap, at Γ, is forbidden or nearly so: its Kane energy 2|p|²/m is under 0.01 eV. The first transition at that point whose mean Kane energy is 1 eV or more lies 0.62 eV higher.", "Direct absorption that is under 1 per μm, but can still matter in a thick piece, begins at the least direct gap of 4.60 eV.", "Some polarisation reaches 1 per μm at 5.17 eV, and at 5.27 eV all of them do, a spread of 0.11 eV. The first polarisation lies at 7° from c and the last at 46° from a, 86° apart.", "Up to 12 eV, the mean ε₂, smoothed, has peaks of 2.4 at 7.7 eV and 2.2 at 8.3 eV.", "The onsets share the error of HSE06's gap. In our tests on crystals other than halides to which it gave 4 to 6 eV, HSE06 missed 14 measured band gaps by 0.4 eV on average, nearly always too narrow, and 28 edges of absorption by as much, either way."]}, "run_times": {"this_property": ["HSE06 single point with band energies (30 atoms, 12 k-points, bands at 6 k-points): 52 s on 16 vCPUs (AMD EPYC).", "r²SCAN single point with independent-particle optics, 2 runs (30 atoms, 36 k-points): 26 s (1 k-point for the optics, 61 empty bands) and 6.1 min (117 empty bands) on 16 vCPUs (AMD EPYC).", "Together these used 2.0 vCPU-hours."]}}